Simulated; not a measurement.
{"formula": "Bi12RuO20", "space_group": "I23", "property": "Raman spectrum", "method": {"name": "harmonic modes at Γ, from force constants, Born charges and Raman tensors by perturbation theory in r²SCAN, with Placzek's formula for a powder's areas at 532 nm and 300 K, off resonance", "program": "The DFT code, with our own scripts for the modes, their symmetries and their areas", "known_error": "In our tests on 40 insulators, half of 110 measured Raman lines were met within 1.4%, and nine in ten within 7%; none of those crystals had an imaginary mode at Γ."}, "notes": ["Strongest means of largest area. Widths aren't calculated, and a narrow line may stand taller.", "A mode whose frequency is imaginary or zero has no Raman strength.", "Only a few kinds of bond are examined in naming a mode's motion, so it may also stretch others.", "Polar modes are given at their transverse frequencies, with only the Raman area that is scattered within about 15 cm⁻¹ of those. Their longitudinal and oblique waves scatter at other frequencies, and are left out of the lines, the total and the shares.", "A negative frequency is an imaginary one.", "The vibrations are calculated without spin–orbit coupling, which can shift them with such heavy atoms.", "Stability away from Γ wasn't calculated.", "The remaining notes are on the crystal's structure and ground state.", "The gap in r²SCAN is typically 20 to 30% too narrow, by our tests.", "With spin–orbit coupling a gap in r²SCAN is usually too narrow, so it needn't be nearer the real one than the gap without."], "caution": "Some of these results are doubtful; see the notes after them.", "structure": {"cell": {"a": 10.234}, "sites": [["Bi", "24f", 0.0166, 0.176, 0.3199], ["Ru", "2a", 0, 0, 0], ["O", "8c", 0.192, 0.192, 0.192], ["O", "8c", 0.3938, 0.3938, 0.3938], ["O", "24f", 0.0117, 0.3663, 0.7458]], "relaxed_in": "r²SCAN", "starting_structure": "a calculated one from the Materials Project"}, "values": {"lines_allowed_by_symmetry": 40, "strongest_line_cm-1": null, "strongest_line_percent_of_area": null, "strongest_line_efficiency_1e-9_per_cm_per_sr": null, "total_efficiency_1e-9_per_cm_per_sr": null, "lines": [{"frequency_cm-1": -40, "symmetry": "T", "area_percent_of_strongest": null, "kinetic_energy_and_motion": "Bi 56%, O 25%, Ru 19%"}, {"frequency_cm-1": 48, "symmetry": "T", "area_percent_of_strongest": null, "kinetic_energy_and_motion": "Bi 97%"}, {"frequency_cm-1": 55, "symmetry": "T", "area_percent_of_strongest": null, "kinetic_energy_and_motion": "Bi 92%"}, {"frequency_cm-1": 61, "symmetry": "A", "area_percent_of_strongest": null, "kinetic_energy_and_motion": "Bi 89%"}, {"frequency_cm-1": 66, "symmetry": "E", "area_percent_of_strongest": null, "kinetic_energy_and_motion": "Bi 97%"}, {"frequency_cm-1": 73, "symmetry": "T", "area_percent_of_strongest": null, "kinetic_energy_and_motion": "Bi 78%"}, {"frequency_cm-1": 85, "symmetry": "T", "area_percent_of_strongest": null, "kinetic_energy_and_motion": "Bi 92%"}, {"frequency_cm-1": 86, "symmetry": "E", "area_percent_of_strongest": null, "kinetic_energy_and_motion": "Bi 92%"}, {"frequency_cm-1": 86, "symmetry": "A", "area_percent_of_strongest": null, "kinetic_energy_and_motion": "Bi 80%, O 20%"}, {"frequency_cm-1": 100, "symmetry": "T", "area_percent_of_strongest": null, "kinetic_energy_and_motion": "Bi 89%"}, {"frequency_cm-1": 103, "symmetry": "T", "area_percent_of_strongest": null, "kinetic_energy_and_motion": "Ru 42%, O 31%, Bi 27%"}, {"frequency_cm-1": 110, "symmetry": "T", "area_percent_of_strongest": null, "kinetic_energy_and_motion": "Bi 88%"}, {"frequency_cm-1": 128, "symmetry": "E", "area_percent_of_strongest": null, "kinetic_energy_and_motion": "Bi 92%"}, {"frequency_cm-1": 128, "symmetry": "T", "area_percent_of_strongest": null, "kinetic_energy_and_motion": "Bi 85%"}, {"frequency_cm-1": 143, "symmetry": "A", "area_percent_of_strongest": null, "kinetic_energy_and_motion": "Bi 73%, O 27%"}, {"frequency_cm-1": 160, "symmetry": "A", "area_percent_of_strongest": null, "kinetic_energy_and_motion": "O 67%, Bi 33%"}, {"frequency_cm-1": 168, "symmetry": "T", "area_percent_of_strongest": null, "kinetic_energy_and_motion": "O 63%, Bi 36%"}, {"frequency_cm-1": 172, "symmetry": "E", "area_percent_of_strongest": null, "kinetic_energy_and_motion": "O 96%"}, {"frequency_cm-1": 179, "symmetry": "T", "area_percent_of_strongest": null, "kinetic_energy_and_motion": "O 95%"}, {"frequency_cm-1": 197, "symmetry": "T", "area_percent_of_strongest": null, "kinetic_energy_and_motion": "O 82%, Bi 16%"}, {"frequency_cm-1": 204, "symmetry": "T", "area_percent_of_strongest": null, "kinetic_energy_and_motion": "O 90%"}, {"frequency_cm-1": 238, "symmetry": "T", "area_percent_of_strongest": null, "kinetic_energy_and_motion": "O 94%"}, {"frequency_cm-1": 259, "symmetry": "A", "area_percent_of_strongest": null, "kinetic_energy_and_motion": "O 88%"}, {"frequency_cm-1": 266, "symmetry": "E", "area_percent_of_strongest": null, "kinetic_energy_and_motion": "O 96%"}, {"frequency_cm-1": 271, "symmetry": "T", "area_percent_of_strongest": null, "kinetic_energy_and_motion": "O 96%"}, {"frequency_cm-1": 305, "symmetry": "T", "area_percent_of_strongest": null, "kinetic_energy_and_motion": "O 89%"}, {"frequency_cm-1": 322, "symmetry": "A", "area_percent_of_strongest": null, "kinetic_energy_and_motion": "O 90%"}, {"frequency_cm-1": 352, "symmetry": "T", "area_percent_of_strongest": null, "kinetic_energy_and_motion": "O 95%"}, {"frequency_cm-1": 356, "symmetry": "E", "area_percent_of_strongest": null, "kinetic_energy_and_motion": "O 95%"}, {"frequency_cm-1": 366, "symmetry": "T", "area_percent_of_strongest": null, "kinetic_energy_and_motion": "O 95%"}, {"frequency_cm-1": 448, "symmetry": "E", "area_percent_of_strongest": null, "kinetic_energy_and_motion": "O 98%"}, {"frequency_cm-1": 453, "symmetry": "T", "area_percent_of_strongest": null, "kinetic_energy_and_motion": "O 97%"}, {"frequency_cm-1": 480, "symmetry": "T", "area_percent_of_strongest": null, "kinetic_energy_and_motion": "O 96%"}, {"frequency_cm-1": 520, "symmetry": "T", "area_percent_of_strongest": null, "kinetic_energy_and_motion": "O 97%"}, {"frequency_cm-1": 538, "symmetry": "T", "area_percent_of_strongest": null, "kinetic_energy_and_motion": "O 92%"}, {"frequency_cm-1": 542, "symmetry": "A", "area_percent_of_strongest": null, "kinetic_energy_and_motion": "O 97%"}, {"frequency_cm-1": 576, "symmetry": "T", "area_percent_of_strongest": null, "kinetic_energy_and_motion": "O 94%"}, {"frequency_cm-1": 618, "symmetry": "T", "area_percent_of_strongest": null, "kinetic_energy_and_motion": "O 94%"}, {"frequency_cm-1": 620, "symmetry": "E", "area_percent_of_strongest": null, "kinetic_energy_and_motion": "O 97%"}, {"frequency_cm-1": 648, "symmetry": "A", "area_percent_of_strongest": null, "kinetic_energy_and_motion": "O 100%; stretches Ru–O"}], "optical_modes_by_where_symmetry_allows_them": {"Raman": "8A + 8E", "Raman and infrared": "24T"}, "mean_electronic_permittivity": 6.44}, "ground_state": {"method": "r²SCAN", "program": "dft", "energy_above_hull_meV_per_atom": 41, "magnetic_order": "none"}, "notes_on_the_results": {"notes": ["Its lines under 50 cm⁻¹ aren't counted among the strongest, in the shares or in the efficiencies. They lie close to the laser's own line, and their areas go nearly as the inverse square of an unsure frequency. As calculated, and in percent of the strongest line above 50 cm⁻¹, the area is under 1 at 48 cm⁻¹.", "By the unsettled areas, the line of largest area above 50 cm⁻¹, at 648 cm⁻¹ and of symmetry A, has an efficiency of 8737 × 10⁻⁹ per cm and steradian, and 36% of the area of all the transverse lines above 50 cm⁻¹. Together, they have 24095 × 10⁻⁹ per cm and steradian.", "No strongest line or area counts as a value, since the structure is unstable as calculated.", "In the vibration at 648 cm⁻¹, with the largest move of an atom taken as 0.1 Å, the first-order changes of length include +0.10 Å for Ru–O (1.88 Å long).", "For the three strongest lines above 50 cm⁻¹ by the unsettled areas, the sites with at least 15% of the kinetic energy are: O2 (99%) in the A line at 648 cm⁻¹; O2 (74%) and O3 (22%) in the E line at 172 cm⁻¹; O3 (53%) and Bi (33%) in the A line at 160 cm⁻¹. An element's sites are numbered in the structure's order.", "With a least direct gap of only 1.13 eV in r²SCAN, the Raman strengths are rough, and in our test a gap of 1.2 eV gave ZnO the wrong strongest line. They grow fast as a gap narrows, so any error in the gap shows in them, and a laser of 2.33 eV that is near the real gap, or above it, gives other strengths, by resonance.", "An imaginary frequency means that in r²SCAN the crystal would distort along that vibration. Moving the atoms along the vibration at 40i cm⁻¹ would lower the space group to R3 or C2, or further, depending on how its components are combined.", "The remaining notes are on the crystal's structure and ground state.", "The ground state's band edges weren't searched for again with spin–orbit coupling, so its gap with that may be too wide."]}, "run_times": {"this_property": ["r²SCAN DFPT Γ-point phonons, permittivity and Born charges with their ground state (33 atoms, 4×4×4 k-mesh, further k-points of its own for the field's response): 9 s on one H100 GPU.", "r²SCAN DFPT Raman tensors and χ⁽²⁾ with their ground state (33 atoms, 3×3×3 k-mesh, further k-points of its own for the field's response): 11 min on 16 vCPUs (Intel Xeon).", "Together these used 2.9 vCPU-hours and 9 s of an H100."]}}